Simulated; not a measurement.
{"formula": "CsZnSnBr5", "space_group": "C2/c", "property": "Bader charges", "method": {"name": "r²SCAN+rVV10, with Bader's analysis of the density", "program": "our DFT code", "known_error": "In our tests on over 100 crystals, our DFT code's and VASP's mean charges of an element differed by 0.01 e in the median, and by about 0.3 e at most, in perchlorates, where our DFT code's match a calculation with all the electrons."}, "notes": ["A Bader charge is not an oxidation state: in a salt it's usually smaller, and in an alloy it also counts how the atoms share the space.", "Our own script averages the atoms' charges, and gives any maximum of the density on a bond between two like atoms of a non-metal or metalloid to those atoms.", "The values leave out spin–orbit coupling.", "The remaining notes are on the crystal's structure and ground state.", "The gap of a halide in r²SCAN+rVV10 is typically 25 to 35% too narrow, by our tests."], "structure": {"cell": {"a": 9.655, "b": 13.015, "c": 10.278, "beta": 114.81}, "sites": [["Cs", "4e", 0, 0.3582, 0.25], ["Zn", "4e", 0, 0.6891, 0.25], ["Sn", "4a", 0, 0, 0], ["Br", "4e", 0, 0.0919, 0.25], ["Br", "8f", 0.1136, 0.2117, 0.6224], ["Br", "8f", 0.184, 0.4153, 0.9416]], "relaxed_in": "r²SCAN+rVV10", "starting_structure": "a calculated one from the Alexandria database"}, "values": {"mean_charges_e": {"Cs": 0.86, "Zn": 1.04, "Sn": 1.22, "Br": -0.62}, "mean_basin_volumes_Å3": {"Cs": 39.7, "Zn": 14.0, "Sn": 24.0, "Br": 41.5}}, "ground_state": {"method": "r²SCAN+rVV10", "program": "our DFT code", "energy_above_hull_meV_per_atom": 56, "magnetic_order": "none"}, "notes_on_the_results": {"notes": ["The basins leave out 3% of the cell, where the density is under 0.001 electrons per bohr³."]}, "run_times": {"this_property": ["Our DFT code, r²SCAN+rVV10 single point with Bader charges (16 atoms, 84 k-points): 24 s on 16 vCPUs (Intel Xeon)."]}}